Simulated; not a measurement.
{"formula": "HfAl4C4", "space_group": "P-3m1", "property": "Seebeck coefficient against doping and temperature", "of": {"carriers": "holes"}, "method": {"name": "Boltzmann equation at a constant relaxation time, on r²SCAN's bands with spin–orbit coupling", "program": "The DFT code and BoltzTraP2 26.3.1", "known_error": "In our tests on six undoped semimetals at 300 K, it had the wrong sign in four, and missed the measured coefficients by 9 to 177 μV/K. Our only test on a doped crystal whose bands overlap by over 0.1 eV in r²SCAN was Cu₃SbSe₄, which is really a semiconductor, and there it missed measured coefficients by up to 340 μV/K. Our checks add no k-points between the lines that a note describes, so a value can occasionally be off by several times what they show, above all where many bands cross near an edge, as in a supercell."}, "notes": ["Each mass is that of one parabolic band with as many holes and the same conductivity or Seebeck coefficient. Those are of the holes alone, and count the undoped crystal's own among them.", "While one sign of carrier conducts, the coefficient depends on how the relaxation time changes with energy, and not on its length. The second set of values has scattering in proportion to the density of states, which in doped crystals missed measurements by more, nearly always falling short, and sometimes had the wrong sign. Among undoped semimetals it had the measured sign in CoSi, NbP, NbAs and TaAs, but on r²SCAN's bands not in Fe₂VAl.", "Doping only moves the Fermi level in the static crystal's bands, which is crude at 10²¹ per cm³. Phonon drag and polarons are left out, and whether the crystal can be so doped or so heated isn't calculated."], "caution": "Some of these results are doubtful; see the notes after them.", "structure": {"cell": {"a": 3.326, "c": 21.925}, "sites": [["Hf", "2d", "1/3", "2/3", 0.0608], ["Al", "2c", 0, 0, 0.165], ["Al", "2c", 0, 0, 0.3514], ["Al", "2d", "1/3", "2/3", 0.5454], ["Al", "2d", "1/3", "2/3", 0.7321], ["C", "1a", 0, 0, 0], ["C", "1b", 0, 0, 0.5], ["C", "2c", 0, 0, 0.2531], ["C", "2d", "1/3", "2/3", 0.6328], ["C", "2d", "1/3", "2/3", 0.8768]], "relaxed_in": "r²SCAN", "starting_structure": "a calculated one from the Materials Cloud three-dimensional crystals database, as copied in the data set Massive Atomic Diversity"}, "values": {"net_doping_per_cm3": [1e+18, 1e+19, 1e+20, 1e+21], "seebeck_coefficient_microvolt_per_K": {"300 K": [1, 1, 2, 5], "600 K": [0, 0, 1, 9], "900 K": [-1, -1, 0, 11]}, "seebeck_coefficient_with_scattering_by_density_of_states_microvolt_per_K": {"300 K": [-38, -37, -35, -8], "600 K": [-82, -81, -79, -43], "900 K": [-94, -94, -94, -75]}, "seebeck_coefficient_by_axis_microvolt_per_K": {"a": {"300 K": [1, 1, 2, 5], "600 K": [0, 0, 1, 9], "900 K": [-2, -2, -1, 11]}, "c": {"300 K": [-1, -1, 4, 12], "600 K": [26, 26, 25, 26], "900 K": [63, 63, 60, 51]}}, "conductivity_over_relaxation_time_1e18_per_ohm_m_s": {"300 K": [64, 64, 65, 67], "600 K": [66, 66, 66, 68], "900 K": [69, 69, 69, 70]}, "conductivity_over_relaxation_time_by_axis_1e18_per_ohm_m_s": {"a": {"300 K": [96, 96, 96, 99], "600 K": [98, 98, 98, 100], "900 K": [100, 100, 100, 100]}, "c": {"300 K": [2.4, 2.4, 2.4, 2.8], "600 K": [2.5, 2.5, 2.6, 2.9], "900 K": [2.3, 2.3, 2.4, 2.9]}}, "undoped_seebeck_coefficient_microvolt_per_K": {"300 K": 1, "600 K": 0, "900 K": -1}, "undoped_seebeck_coefficient_with_scattering_by_density_of_states_microvolt_per_K": {"300 K": -38, "600 K": -82, "900 K": -94}, "undoped_seebeck_coefficient_by_axis_microvolt_per_K": {"a": {"300 K": 1, "600 K": 0, "900 K": -2}, "c": {"300 K": -1, "600 K": 26, "900 K": 63}}, "undoped_conductivity_over_relaxation_time_1e18_per_ohm_m_s": {"300 K": 64, "600 K": 66, "900 K": 69}, "undoped_conductivity_over_relaxation_time_by_axis_1e18_per_ohm_m_s": {"a": {"300 K": 95, "600 K": 98, "900 K": 100}, "c": {"300 K": 2.4, "600 K": 2.5, "900 K": 2.3}}, "undoped_carriers_of_each_sign_per_cm3": {"300 K": 7.5e+20, "600 K": 7.9e+20, "900 K": 8.4e+20}, "fermi_level_below_the_valence_band_top_eV": {"300 K": [0.13, 0.14, 0.14, 0.21], "600 K": [0.12, 0.12, 0.13, 0.21], "900 K": [0.11, 0.11, 0.12, 0.2]}, "conductivity_mass_in_electron_masses": {"300 K": [1.7, 1.7, 1.7, 1.7], "600 K": [1.6, 1.6, 1.6, 1.6], "900 K": [1.6, 1.6, 1.6, 1.6]}, "seebeck_mass_in_electron_masses": {"300 K": [2.2, 2.2, 2.3, 2.4], "600 K": [2.3, 2.3, 2.3, 2.4], "900 K": [2.3, 2.3, 2.3, 2.3]}, "highest_power_factor_over_relaxation_time_1e10_W_per_m_K2_s": {"300 K": 0.2, "600 K": 0.57, "900 K": 0.91}, "doping_at_that_power_factor_per_cm3": {"300 K": 1e+21, "600 K": 1e+21, "900 K": 1e+21}, "seebeck_coefficient_at_that_power_factor_microvolt_per_K": {"300 K": 5, "600 K": 9, "900 K": 11}, "overlap_of_these_bands_eV": 0.47}, "ground_state": {"method": "r²SCAN", "program": "dft", "energy_above_hull_meV_per_atom": 12, "magnetic_order": "none"}, "notes_on_the_results": {"notes": ["The undoped crystal's own electrons and holes change the coefficient by 10 μV/K or more up to 10²¹ per cm³ at 300 K, up to 10²¹ at 600 K and up to 10²¹ at 900 K, and the second set's often at heavier doping and lower temperature too. Those values, of which some even have their sign reversed, hang on the overlap, and on giving electrons and holes the same relaxation time. r²SCAN can close a real gap.", "The bands have an overlap of 0.47 eV, against an overlap of 0.46 eV without spin–orbit coupling. A narrow gap or an overlap can change much with the method, and these results with it.", "The sums count the calculated bands' states within 1.2 eV of the band edges, with BoltzTraP2's limit on the Fermi function's argument (fd._FD_XMAX) set to 60. For the second set, our script finds the mean squared velocity at each energy in bins of 0.005 meV, on up to eight randomly shifted k-meshes.", "BoltzTraP2 interpolated the bands from 1,840 k-points that symmetry leaves distinct, and misses further points near the edges by about 1 meV. The crystal's lattice planes lie up to 21.9 Å apart, so each k-point near a band edge was put on a line of 16 across the zone, at right angles to those planes. As a check, the sums were repeated with lines of half as many, and with a Fourier series that is smoother from one line to the next, and on a coarser mesh of the interpolated bands, each time with other random shifts. That changes the given tables of Seebeck coefficients and conductivities by 1% or less, with a coefficient's size taken as at least 86 μV/K and at most 500.", "If the real crystal has a gap, even HSE06 may leave it too narrow or closed, since the structure was relaxed without one, which can move the bonds that set it.", "The undoped values hang on the overlap, and the coefficient above all on the assumption that electrons and holes have the same relaxation time. At 300 K the two sets disagree even in its sign, so the bands alone don't settle it.", "The values without an axis are for grains of all orientations side by side. It can conduct under 5% as well along c as it does at best, so the coefficient there is of little use, and a few carriers of the other sign can set it.", "The highest power factor is sought among the dopings of 10¹⁷ to 10²¹ per cm³ that give the coefficient the carriers' own sign, and leave the Fermi level within 0.5 eV of the overlap. At 300, 600 and 900 K it is still rising at one of those limits. At 300, 600 and 900 K its coefficient is under 100 μV/K in size, so the carriers' own conduction of heat would leave a poor thermoelectric."]}, "run_times": {"this_property": ["r²SCAN+SOC single point with band energies, 9 runs (18 atoms, 294 k-points): from 35 s (bands at 27 k-points) to 8.3 min (bands at 247 k-points) on 16 vCPUs, summing to 46 min.", "BoltzTraP2, band interpolation and Boltzmann transport, 4 runs (18 atoms, 15 bands): from 22 s (928 irreducible k-points) to 3.0 min (1,840 irreducible k-points) on 4 vCPUs (AMD EPYC), summing to 8.3 min.", "Together these used 13 vCPU-hours."]}}